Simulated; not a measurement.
{"formula": "Zn3MnFe8O16", "space_group": "P-4m2", "property": "band gap and magnetic moments under pressure", "method": {"name": "r²SCAN+U (U = 1.7 eV on Mn and 2.5 eV on Fe), from cells of slightly less and more volume with the shape and atoms relaxed, at 0 K", "program": "dft", "known_error": "In our tests of r²SCAN on nine mostly stiff crystals without moments, the gap's dE/d ln V was on average 1.0 eV from the measured one and its dE/dP 7 meV per GPa, though a soft crystal's error per GPa can be many times that, and those tests say nothing of a magnet's slopes."}, "notes": ["The remaining notes are on the crystal's structure and ground state.", "In our tests on oxides, the gap in r²SCAN with a U missed measured ones by 0.5 eV on average, and was about as often too wide as too narrow.", "r²SCAN+U can choose the wrong magnetic order, or give one to a crystal that really has none."], "values": {"gap_slope_with_pressure_meV_per_GPa": -16.1, "gap_slope_with_log_volume_eV": 2.91, "least_direct_gap_slope_with_log_volume_eV": null, "log_moment_slope_with_log_volume": 0.09, "hydrostatic_bulk_modulus_GPa": 181}, "structure": {"cell": {"a": 5.987, "c": 8.477}, "sites": [["Zn", "1a", 0, 0, 0], ["Zn", "2g", 0, 0.5, 0.249], ["Mn", "1c", 0.5, 0.5, 0.5], ["Fe", "4j", 0.2494, 0, 0.3736], ["Fe", "4k", 0.249, 0.5, 0.8758], ["O", "4j", 0.2313, 0, 0.6148], ["O", "4j", 0.2692, 0, 0.1339], ["O", "4k", 0.2273, 0.5, 0.6373], ["O", "4k", 0.2705, 0.5, 0.1147]], "relaxed_in": "r²SCAN+U (U = 1.7 eV on Mn and 2.5 eV on Fe)", "starting_structure": "a calculated one from the Materials Project"}, "ground_state": {"method": "r²SCAN+U", "program": "dft", "energy_above_hull_meV_per_atom": 0, "band_gap_eV": 1.69, "magnetic_order": "antiferromagnetic"}, "notes_on_the_results": {"notes": ["With 2% less and more volume (steps of 0.02 in ln V), and the shape and atoms relaxed, in the same magnetic order, the pressure changes by +3.78 and −3.47 GPa, which is a bulk modulus of 181 GPa. Each 1% of volume changes a by 0.34% and c by 0.33%.", "The r²SCAN+U gap changes by −60 meV when squeezed and by +57 meV when stretched, so dE/d ln V is 2.91 eV and dE/dP is −16.1 meV per GPa.", "The least direct gap is given no slope, since the cell folds the bands of a smaller one.", "The integral of the spin density's size, which is 1.54 μB per atom, changes by −0.17% when squeezed and by +0.17% when stretched, so d ln m/d ln V is 0.09."]}, "run_times": {"this_property": ["r²SCAN+U relaxation in a fixed cell, 5 runs (56 atoms, 100 k-points, spin-polarised): from 52 s (1 step) to 2.4 min (4 steps) on 16 vCPUs (AMD EPYC), summing to 8.3 min.", "r²SCAN+U single point with band energies, 3 runs (56 atoms, 100 k-points, spin-polarised): from 70 s (bands at 18 k-points) to 1.8 min (bands at 19 k-points) on 16 vCPUs (AMD EPYC), summing to 4.7 min.", "Together these used 3.5 vCPU-hours."]}}